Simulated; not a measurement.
{"formula": "Rb2ZnH4", "space_group": "Pnma", "property": "Bader charges", "method": {"name": "r²SCAN, with Bader's analysis of the density", "program": "our DFT code", "known_error": "In our tests on over 100 crystals, our DFT code's and VASP's mean charges of an element differed by 0.01 e in the median, and by about 0.3 e at most, in perchlorates, where our DFT code's match a calculation with all the electrons."}, "notes": ["A Bader charge is not an oxidation state: in a salt it's usually smaller, and in an alloy it also counts how the atoms share the space.", "Our own script averages the atoms' charges, and gives any maximum of the density on a bond between two like atoms of a non-metal or metalloid to those atoms.", "The remaining notes are on the crystal's structure and ground state.", "The gap in r²SCAN is typically 20 to 30% too narrow, by our tests."], "values": {"mean_charges_e": {"Rb": 0.81, "Zn": 0.59, "H": -0.55}, "mean_basin_volumes_Å3": {"Rb": 28.7, "Zn": 16.9, "H": 13.6}}, "structure": {"cell": {"a": 8.142, "b": 5.997, "c": 10.55}, "sites": [["Rb", "4c", 0.0172, 0.25, 0.185], ["Rb", "4c", 0.3407, 0.25, 0.9045], ["Zn", "4c", 0.2578, 0.25, 0.5825], ["H", "4c", 0.1949, 0.25, 0.4337], ["H", "4c", 0.459, 0.25, 0.5937], ["H", "8d", 0.1835, 0.0261, 0.652]], "relaxed_in": "r²SCAN", "starting_structure": "a calculated one from the Materials Project"}, "ground_state": {"method": "r²SCAN", "program": "our DFT code", "energy_above_hull_meV_per_atom": 0, "magnetic_order": "none"}, "run_times": {"this_property": ["Our DFT code, r²SCAN single point with Bader charges (28 atoms, 80 k-points): 11 s on 16 vCPUs (AMD EPYC)."]}}